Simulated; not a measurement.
{"formula": "FrPaB2O6", "space_group": "Pmn2_1", "property": "electric field gradients and quadrupole couplings", "method": {"name": "r²SCAN", "program": "dft", "known_error": "In our tests on 74 crystals, 83 quadrupole couplings of various elements lay typically 10% from the measured ones, and within 25% four times in five, though small ones can be far off."}, "notes": ["The gradients are for atoms at rest. Vzz is the tensor's principal value of largest size. A coupling is the size of eQVzz/h, for the isotope's tabulated quadrupole moment Q (Stone, IAEA, INDC(NDS)-0833, 2021). A site's number counts its element's sites in the structure's order. The gradients are calculated with harder PAW data than usual, which can change the gradients at elements other than Pa by about a tenth.", "Spin–orbit coupling is left out, which can move the gradients at and beside Pa. In our tests it moved some heavy elements' by next to nothing, and Bi's in Bi₂Se₃ by over half.", "The remaining notes are on the crystal's structure and ground state.", "Nearly all the compounds of Fr from which the hull is built are copies of like elements' compounds, so a missing competing phase is likelier than usual.", "Few compounds of Pa have been made, so a missing competing phase is likelier than usual.", "Where empty 5f levels set the gap, that in r²SCAN can be far narrower than a hybrid functional's, and we haven't tested it against measurement.", "With spin–orbit coupling a gap in r²SCAN is usually too narrow, so it needn't be nearer the real one than the gap without."], "caution": "Some of these results are doubtful; see the notes after them.", "structure": {"cell": {"a": 7.879, "b": 4.225, "c": 10.519}, "sites": [["Fr", "2a", 0, 0.0409, 0], ["Pa", "2a", 0, 0.4215, 0.3987], ["B", "4b", 0.1601, 0.5146, 0.6847], ["O", "2a", 0, 0.5333, 0.7421], ["O", "2a", 0, 0.9211, 0.398], ["O", "4b", 0.1806, 0.4338, 0.5605], ["O", "4b", 0.2048, 0.4151, 0.2596]], "relaxed_in": "r²SCAN", "starting_structure": "a guess, made by putting other elements into a known structure and scaling its cell"}, "values": {"sites": {"Fr": {"Vzz_1e21_V_per_m2": -7.08, "asymmetry": 0.9}, "Pa": {"Vzz_1e21_V_per_m2": -13.5, "asymmetry": 0.41, "Vzz_axis": "at 80° to its shortest bond (to O)"}, "B": {"Vzz_1e21_V_per_m2": 3.05, "asymmetry": 0.22, "isotope": "11B", "quadrupole_coupling_size_MHz": 2.99, "highest_NQR_line_MHz": 1.51}, "O1": {"Vzz_1e21_V_per_m2": 8.4, "asymmetry": 0.57, "isotope": "17O", "quadrupole_coupling_size_MHz": 5.2, "highest_NQR_line_MHz": 1.48}, "O2": {"Vzz_1e21_V_per_m2": 0.91, "asymmetry": 0.63, "isotope": "17O", "quadrupole_coupling_size_MHz": 0.561, "highest_NQR_line_MHz": 0.158}, "O3": {"Vzz_1e21_V_per_m2": -5.12, "asymmetry": 0.99, "isotope": "17O", "quadrupole_coupling_size_MHz": 3.17, "highest_NQR_line_MHz": 0.839}, "O4": {"Vzz_1e21_V_per_m2": 5.16, "asymmetry": 0.99, "isotope": "17O", "quadrupole_coupling_size_MHz": 3.19, "highest_NQR_line_MHz": 0.847}}}, "ground_state": {"method": "r²SCAN", "program": "dft", "energy_above_hull_meV_per_atom": 0, "magnetic_order": "none"}, "notes_on_the_results": {"notes": ["Where the asymmetry is near 1, Vzz's sign and axis say little."]}, "run_times": {"this_property": ["r²SCAN single point with electric field gradients (20 atoms, 120 k-points, 800 eV cutoff): 33 s on 16 vCPUs (Intel Xeon)."]}}